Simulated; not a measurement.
{"formula": "YAg2SbSe4", "space_group": "P2/m", "property": "band gap under pressure", "method": {"name": "r²SCAN, from cells of slightly less and more volume with the shape and atoms relaxed, at 0 K", "program": "dft", "known_error": "In our tests of r²SCAN on nine mostly stiff crystals without moments, the gap's dE/d ln V was on average 1.0 eV from the measured one and its dE/dP 7 meV per GPa, though a soft crystal's error per GPa can be many times that."}, "notes": ["The slopes leave out spin–orbit coupling, which can change them.", "The remaining notes are on the crystal's structure and ground state.", "r²SCAN puts Cu's and Ag's filled d levels too high, so such a compound's gap is typically 0.6 to 1.1 eV too narrow, and can close."], "caution": "Some of these results are doubtful; see the notes after them.", "structure": {"cell": {"a": 6.921, "b": 4.123, "c": 7.187, "beta": 110.49}, "sites": [["Ag", "1a", 0, 0, 0], ["Ag", "1f", 0, 0.5, 0.5], ["Y", "1e", 0.5, 0.5, 0], ["Sb", "1g", 0.5, 0, 0.5], ["Se", "2m", 0.2535, 0, 0.7499], ["Se", "2n", 0.2481, 0.5, 0.2471]], "relaxed_in": "r²SCAN", "starting_structure": "a calculated one from the Alexandria database"}, "values": {"gap_slope_with_pressure_meV_per_GPa": -49.4, "gap_slope_with_log_volume_eV": 3.01, "least_direct_gap_slope_with_log_volume_eV": 0.22, "hydrostatic_bulk_modulus_GPa": 60.9}, "ground_state": {"method": "r²SCAN", "program": "dft", "energy_above_hull_meV_per_atom": 39, "band_gap_eV": 0.16, "band_gap_with_spin_orbit_eV": 0.14, "magnetic_order": "none"}, "notes_on_the_results": {"notes": ["With 1% less and more volume (steps of 0.01 in ln V), and the shape and atoms relaxed, the pressure changes by +0.63 and −0.59 GPa, which is a bulk modulus of 60.9 GPa. Each 1% of volume changes a by 0.54%, b by 0.23% and c by 0.24%, and the angles too.", "The r²SCAN gap changes by −30 meV when squeezed and by +30 meV when stretched, so dE/d ln V is 3.01 eV and dE/dP is −49.4 meV per GPa.", "The least direct gap changes by −2 meV when squeezed and by +2 meV when stretched, so its dE/d ln V is 0.22 eV and its dE/dP is −3.7 meV per GPa.", "A slope of under 1 eV in the volume is within the method's error, so even its sign is unsure."]}, "run_times": {"this_property": ["r²SCAN relaxation in a fixed cell, 9 runs (8 atoms, 210 k-points): from 8 s (2 steps) to 16 s (3 steps) on 16 vCPUs (AMD EPYC), summing to 97 s.", "r²SCAN single point with band energies, 3 runs (8 atoms, 120 k-points): from 9 s (bands at 212 k-points) to 12 s (bands at 210 k-points) on 16 vCPUs (AMD EPYC), summing to 32 s.", "Together these used 34 vCPU-minutes."]}}